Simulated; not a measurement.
{"formula": "GaSe", "space_group": "P6_3/mmc", "property": "core-level binding energy in X-ray photoemission", "of": {"line": "Se 3d5/2"}, "method": {"name": "HSE06 without the valence electrons' spin–orbit coupling, with a core electron taken out of one atom in a supercell of 72 atoms, and the valence electrons relaxed (ΔSCF)", "program": "dft", "known_error": "In our tests without moments, this calculation in HSE06 put 15 measured lines of elements past Ti too low by 0.4 to 2.8 eV, so only differences between one element's crystals should be set against measurements."}, "notes": ["The hole leaves the supercell charged. The DFT code adds 0.22 eV for its periodic images, with the electrons' permittivity of 5.6 to 7.4 that it gives in r²SCAN.", "Counted from the valence band's top, an energy tells as much of that top as of the atom's charge, and a spectrum that is counted from the Fermi level would lie higher.", "The energies are the calculation's own, with no measured line to set their scale. In the supercell, the DFT code's search for a lower state of the electrons was off. Satellites, vibrations and surfaces are left out.", "The remaining notes are on the crystal's structure and ground state.", "The gap in r²SCAN+rVV10 is typically 20 to 30% too narrow, by our tests."], "values": {"binding_energy_from_the_valence_band_top_eV": 53.49, "counted_from": "the valence band's top"}, "structure": {"cell": {"a": 3.754, "c": 16.115}, "sites": [["Ga", "4f", "1/3", "2/3", 0.1745], ["Se", "4f", "1/3", "2/3", 0.6027]], "relaxed_in": "r²SCAN+rVV10", "starting_structure": "a measured one from the Crystallography Open Database"}, "ground_state": {"method": "r²SCAN+rVV10", "program": "dft", "energy_above_hull_meV_per_atom": 0, "magnetic_order": "none"}, "notes_on_the_results": {"notes": ["The same calculation in plain r²SCAN gives 54.70 eV. Part of that difference is the core's own, and alike in all of the element's crystals."]}, "run_times": {"this_property": ["HSE06 single point (8 atoms, 72 k-points): 17 s on 16 vCPUs (AMD EPYC).", "r²SCAN DFPT permittivity and Born charges with their ground state (8 atoms, 128 k-points, 432-point k-mesh for the density and further k-points of its own for the field's response): 35 s on 16 vCPUs (AMD EPYC).", "pydefect, image-charge correction: 2 s on 4 vCPUs (AMD EPYC).", "HSE06 ΔSCF core-level binding energy from a ground state and a spin-polarised core-hole run (72 atoms, 2×2×2 k-mesh): 76 min on 32 vCPUs (Intel Xeon).", "r²SCAN+rVV10 single point (8 atoms, 72 k-points): 6 s on 4 vCPUs (AMD EPYC).", "r²SCAN single point (8 atoms, 72 k-points): 8 s on 4 vCPUs (AMD EPYC).", "r²SCAN ΔSCF core-level binding energy from a ground state and a spin-polarised core-hole run (72 atoms, 2×2×2 k-mesh): 2.7 min on 16 vCPUs (AMD EPYC).", "Together these used 42 vCPU-hours."]}}